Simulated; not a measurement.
{"formula": "ScAl3N4", "space_group": "Cm", "property": "point defect", "of": {"defect": "Sc vacancy"}, "method": {"name": "HSE06 supercell at one k-point, with the atoms held where r²SCAN left them after a search in PBEsol, and corrected for its size", "program": "VASP 6.6.1, with our DFT code for the band gap and the permittivities, and pydefect 0.10.1 for the correction", "known_error": "This sort of defect wasn't checked systematically, but donors' levels deeper than 0.1 eV were 0.3 eV from measured ones on average, and anion vacancies' 0.5 eV."}, "notes": ["Charges from +3 to −3 were calculated, in a supercell of 72 atoms whose images lie 9.6 Å apart. There, at one mean-value k-point, away from Γ, VASP relaxed 47 defect structures with PBEsol, and then, with r²SCAN, the best at each charge that the defect held. A relaxation stops, often at its first step in the second functional, once it is predicted to gain under 4 meV more in the first or 8 meV in the second, and that gain is counted. One that runs out of steps may have up to 50 meV left. The size correction (after Kumagai and Oba) uses a static permittivity of 9.0 to 10.9 by axis.", "At a charge of −1 or above, the vacancy's holes can bond the anions around it in many ways. So further starting structures brought those anions together, or moved one towards the empty site. The most promising new structures, if any, were also relaxed in r²SCAN, and count where it finds them clearly lower. A still lower one isn't ruled out.", "Each charge's spin was chosen at a k-point that splits degenerate levels, and in PBEsol unless another came close there, so a higher one may be the true one. Only the nearest neighbours are listed, so longer bonds may be left out.", "The remaining notes are on the crystal's structure and ground state.", "The gap in r²SCAN is typically 20 to 30% too narrow, by our tests."], "caution": "Some of these results are doubtful; see the notes after them.", "values": {"host_band_gap_eV": 5.03, "stable_charges": [3, 2, 0, -1, -2, -3], "further_charges_may_be_stable": true, "transition_levels": [{"charges": "+3/+2", "above_valence_band_eV": 1.36, "below_conduction_band_eV": 3.67}, {"charges": "+2/0", "above_valence_band_eV": 1.73, "below_conduction_band_eV": 3.29}, {"charges": "0/-1", "above_valence_band_eV": 2.14, "below_conduction_band_eV": 2.88}, {"charges": "-1/-2", "above_valence_band_eV": 2.52, "below_conduction_band_eV": 2.5}, {"charges": "-2/-3", "above_valence_band_eV": 3.05, "below_conduction_band_eV": 1.98}]}, "structure": {"cell": {"a": 11.564, "b": 3.205, "c": 5.596, "beta": 118.94}, "sites": [["Sc", "2a", 0, 0, 0], ["Al", "2a", 0.2402, 0, 0.8994], ["Al", "2a", 0.4946, 0, 0.4882], ["Al", "2a", 0.7479, 0, 0.4151], ["N", "2a", 0.052, 0, 0.6956], ["N", "2a", 0.3007, 0, 0.2941], ["N", "2a", 0.5628, 0, 0.2479], ["N", "2a", 0.7946, 0, 0.7943]], "relaxed_in": "r²SCAN", "starting_structure": "an ordered model of a disordered alloy, made by putting other elements into a structure from the Materials Project or the Crystallography Open Database and relaxing it with the learned potential PET-OMat"}, "ground_state": {"method": "r²SCAN", "program": "our DFT code", "energy_above_hull_meV_per_atom": 157, "magnetic_order": "none"}, "notes_on_the_results": {"notes": ["VASP then ran HSE06 on eight of the defect's structures and on the perfect cell, with the atoms held. Those are the states that were stable in r²SCAN or might become so, and the hybrid hasn't tested any other charge. The valence-band top is the perfect cell's highest level, moved by r²SCAN's step from its k-point to the true top, and the gap of 5.0 eV is HSE06's by our DFT code.", "A hybrid can put a charge's structures and spins in another order than r²SCAN does, and tends to favour bonds between anions. So any other one that r²SCAN had relaxed was to be repeated too, if by r²SCAN's differences of energy it would come within 0.2 eV of being stable in HSE06, or within 0.8 eV where it has more such bonds than r²SCAN's choice. That added three runs, at a charge of +2, +1 and 0, but none of them changes the stable states.", "As the Fermi level rises through the gap, the defect's charge goes from +3 to +2, then 0, then −1, then −2, then −3. (+3/+2) lies 1.36 eV above the valence-band top and 3.67 eV below the conduction-band bottom. (+2/0) lies 1.73 eV above the valence-band top and 3.29 eV below the conduction-band bottom. It takes more than one electron at once (negative U), and there the charge +1 lies 0.29 eV higher. (0/−1) lies 2.14 eV above the valence-band top and 2.88 eV below the conduction-band bottom. (−1/−2) lies 2.52 eV above the valence-band top and 2.50 eV below the conduction-band bottom. (−2/−3) lies 3.05 eV above the valence-band top and 1.98 eV below the conduction-band bottom.", "Counting from the valence-band top, the study from r²SCAN's energies, in the same gap, has (+3/+2) at 1.33 eV; (+2/0) at 1.54 eV; (0/−1) at 2.23 eV; (−1/−2) at 2.68 eV; (−2/−3) at 3.18 eV.", "At a charge of −3, its 4 nearest N (at first 2.01 to 2.08 Å away) move about 0.1 Å outwards. At a charge of −2, with one unpaired electron and 72% of the atoms' spin on one N, its 4 nearest N (at first 2.01 to 2.08 Å away) move about 0.05 Å outwards. At a charge of −1, with two unpaired electrons and 82% of the atoms' spin on three N, its 4 nearest N (at first 2.01 to 2.08 Å away) move by under 0.05 Å on average. At a charge of 0, with three unpaired electrons and 84% of the atoms' spin on four N, its 4 nearest N (at first 2.01 to 2.08 Å away) move by under 0.05 Å on average. At a charge of +2, with one unpaired electron and 71% of the atoms' spin on one N, one N atom nearby moves 1.9 Å, into the empty site, and then has 2 N at 1.43 to 1.48 Å.", "The study in r²SCAN has these doubts, which the hybrid hasn't tested. With the Fermi level at the conduction-band bottom, Al on Sc's site and a distant vacancy of Al together cost 1.6 eV less, so there this vacancy may turn into such a pair.", "HSE06 often makes so wide a gap too narrow, by a few tenths of an eV or, in the widest, by over 2 eV, so levels may lie further from one edge or both than is given, and one just inside the true gap may be missed.", "Separate calculations, on this crystal or similar ones, suggest that, at a charge of 0, −1, −2 or −3, the vacancy may have a lower structure than this search found, in which an atom of another element has left its own site for the empty one. So a level may be off by some tenths of an eV. The values and notes are for the structures that were found, which may persist behind a barrier that wasn't calculated."]}, "run_times": {"this_property": ["Our DFT code, r²SCAN single point (8 atoms, 96 k-points): 5 s on 4 vCPUs (AMD EPYC).", "Our DFT code, HSE06 single point with band energies (8 atoms, 72 k-points, bands at 6 k-points): 33 s on 16 vCPUs (AMD EPYC).", "Our DFT code, r²SCAN single point with band energies (8 atoms, 225 k-points, bands at 4 k-points): 9 s on 4 vCPUs (AMD EPYC).", "Our DFT code, r²SCAN DFPT Γ-point phonons, permittivity and Born charges with their ground state (8 atoms, 96 k-points, further k-points of its own for the field's response): 12 s on 16 vCPUs (AMD EPYC).", "pydefect, finite-size charge corrections, 70 runs: 2 to 5 s each on 4 vCPUs, summing to 2.6 min.", "Its runs, timed or not, include those on the perfect crystal, and the semilocal search for the defect's structures."]}}